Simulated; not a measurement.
{"formula": "EuTmCuS3", "space_group": "Cmcm", "property": "relaxed structure and formation energy", "method": {"name": "r²SCAN", "program": "our DFT code", "known_error": "On compounds of trivalent lanthanides with 4f in the core in our tests, it missed measured volumes by 1.5% and five formation enthalpies by 0.1 eV per atom on average. Its competing phases and elements may have used one too. Put on one zero, their energies agreed within 0.13 meV per atom in nine of ten, but about one magnetic run in fifty ended in another state."}, "notes": ["A learned potential took the relaxation's first steps, and DFT finished it. No distortion of lower symmetry was looked for, except any that an order of spins or orbitals brings, so the crystal may be unstable against one.", "The hull is built from a list of measured and predicted phases of these elements, in the same method. Most of those were relaxed by a learned potential and then loosely by DFT, which in a few left the potential's cell as it was.", "A label such as S1 counts that element's sites, in the structure's order.", "Tm is calculated as trivalent, with its 4f electrons held in the core, so their moment and levels are left out. Its PAW file is pslibrary's, regenerated with an added f projector that was set by agreement with VASP.", "r²SCAN can choose the wrong magnetic order, or give one to a crystal that really has none."], "caution": "Some of these results are doubtful; see the notes after them.", "structure": {"cell": {"a": 3.875, "b": 12.784, "c": 10.035}, "sites": [["Eu", "4c", 0, 0.2502, 0.25], ["Tm", "4a", 0, 0, 0], ["Cu", "4c", 0, 0.5265, 0.25], ["S", "4c", 0, 0.9222, 0.25], ["S", "8f", 0, 0.3627, 0.568]], "relaxed_in": "r²SCAN", "before_relaxation": {"source": "a calculated one from the Materials Project", "space_group": "Cmcm", "cell": {"a": 3.883, "b": 12.812, "c": 10.076}, "sites": [["Eu", "4c", 0, 0.2489, 0.25], ["Tm", "4a", 0, 0, 0], ["Cu", "4c", 0, 0.5258, 0.25], ["S", "4c", 0, 0.9204, 0.25], ["S", "8f", 0, 0.3622, 0.5683]]}}, "values": {"formation_energy_eV_per_atom": -1.943, "energy_above_hull_meV_per_atom": 0, "band_gap_eV": 0.2, "gap_is_direct": false, "least_direct_gap_eV": 0.22, "density_g_per_cm3": 6.42, "volume_Å3_per_atom": 20.71, "magnetic_order_without_the_4f_moments_of_Tm": "ferromagnetic", "kind_of_order_is_decided_in_this_method": false, "net_moment_without_the_4f_moments_of_Tm_μB_per_formula_unit": 7.0, "dimensions_of_bonding": 3, "is_polar": false, "nearest_neighbours_Å": {"Cu–S": 2.31, "Tm–S": 2.7, "Eu–S": 2.93}, "neighbours": {"Eu": "8 S (2 at 2.93, 4 at 3.03 and 2 at 3.50 Å) and 3 Cu (2 at 3.45 and 1 at 3.53 Å) [1 more S at 4.19 Å]", "Tm": "6 S at 2.70 Å and 4 Cu at 3.19 Å [TmS₆ octahedron]", "Cu": "4 S (2 at 2.31 and 2 at 2.35 Å) and 4 Tm at 3.19 Å [CuS₄ tetrahedron, angles 104 to 111°]", "S1": "2 Cu at 2.35 Å (111° apart), 2 Tm at 2.70 Å and 2 Eu at 2.93 Å", "S2": "1 Cu at 2.31 Å, 2 Tm at 2.70 Å and 3 Eu (2 at 3.03 and 1 at 3.50 Å)"}, "shortest_distances_of_other_pairs_Å": {"Eu–Eu": 3.87, "Tm–Tm": 3.87, "Cu–Cu": 3.87}, "lowest_mixture_of_other_formulas": [{"formula": "EuTm2S4", "space_group": "Pnma", "share_of_atoms": 0.389, "formation_energy_eV_per_atom": -2.459, "structure_is_by_analogy": true}, {"formula": "Eu2CuS3", "space_group": "Pnma", "share_of_atoms": 0.333, "formation_energy_eV_per_atom": -1.831, "structure_is_by_analogy": true}, {"formula": "TmCuS2", "space_group": "Pnma", "share_of_atoms": 0.222, "formation_energy_eV_per_atom": -1.61, "structure_is_from": "the Materials Project"}, {"formula": "Cu", "share_of_atoms": 0.056}], "energy_above_that_mixture_meV_per_atom": -19}, "notes_on_the_results": {"notes": ["In a separate calculation of its elastic constants at 0 K, a strain lowered the structure's energy, so it came out mechanically unstable. These values are for it undistorted.", "The formation energy is relative to distorted bcc Eu (antiferromagnetic in r²SCAN), hcp Tm (taken without spin, though weak 5d moments would lower it by about 25 meV per atom), fcc Cu and orthorhombic S₈.", "Another structure of this formula, one built by analogy with a form of EuDyCuS₃, in space group Pnma, lies 1 meV per atom below the crystal, which counts as a tie, and has nearly the same volume.", "The relaxed crystal is itself among the listed phases, one from the Materials Project, and the Materials Project or the COD lists a sample in its space group.", "Holding 4f in the core leaves false steps in formation energy from one lanthanide to the next. The energy above the hull mostly cancels these steps. r²SCAN can make the volume of a compound of divalent Eu 5% too small. A frozen 4f shell overstates the lanthanides' contraction. In our r²SCAN tests against measured cells, insulators' volumes were typically 2% too large with Pr or Nd and 1 to 2% too small with Dy to Tm, against 0.5% too large with Y, La or Lu. Tm's empty 4f level may really lie below the conduction band, and narrow the gap.", "The magnetic order is undecided, since the lowest states are too close to rank with confidence.", "The band gap runs from the top of the valence bands at a point near k = (0, 0.5, 0) in the majority spin to the bottom of the conduction bands at the zone-boundary point k = (0, 1, 0) in the other. At their nearest, the two edges' k-points lie 0.25 Å⁻¹ apart. The least direct gap within one spin lies at the zone-boundary point k = (0, 1, 0). r²SCAN puts europium's filled 4f states too high, so the real gap may be much wider than r²SCAN's. Here k is in the reciprocal axes of the conventional cell."]}, "run_times": {"relaxation_and_ground_state": ["The learned potential PET-OMat, first guess at the structure, which DFT may not use (12 atoms): 8 s on 4 vCPUs (Intel Xeon).", "Our DFT code, r²SCAN single point, 5 runs (12 atoms, spin-polarised): from 21 s (48 k-points) to 64 s (160 k-points) on 4 vCPUs (AMD EPYC), summing to 3.0 min.", "Our DFT code, r²SCAN single point, 8 runs (spin-polarised): from 13 s (24 atoms, 48 k-points, light settings) to 43 s (48 atoms, 24 k-points, light settings) on 16 vCPUs (AMD EPYC), summing to 3.1 min.", "Our DFT code, r²SCAN relaxation (12 atoms, 96 k-points, spin-polarised, 6 steps): 26 s on 16 vCPUs (AMD EPYC).", "Our DFT code, r²SCAN single point with band energies, 2 runs (12 atoms, 160 k-points, spin-polarised): 17 s (bands at 38 k-points) and 30 s (bands at 119 k-points) on 16 vCPUs (AMD EPYC).", "Together these used 81 vCPU-minutes."]}}